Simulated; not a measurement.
{"formula": "Sr3LaTe4", "space_group": "Cmmm", "property": "plasma frequency and Fermi velocity", "method": {"name": "r²SCAN+rVV10", "program": "The DFT code and BoltzTraP2 26.3.1", "known_error": "In our tests on 28 metals, its plasma frequencies missed the measured ones by 13% in the median and were mostly too high, most of all in the magnets Fe and FeSn, at 1.7 and 2.6 times the measured."}, "notes": ["BoltzTraP2 interpolated the bands from 336 irreducible k-points. The sums over the Fermi surface are at 300 K, without spin–orbit coupling. The plasma frequency is Drude's, unscreened. All electrons are taken to have one mean free path λ, which isn't calculated. Correlations that make electrons heavier are left out."], "values": {"plasma_frequency_eV": 2.84, "rms_fermi_velocity_1e5_m_per_s": 6.05, "resistivity_times_mean_free_path_1e-16_ohm_m2": 37.2, "lowest_plasma_frequency_eV": 2.67, "highest_plasma_frequency_eV": 2.99, "resistivity_times_mean_free_path_along_best_axis_1e-16_ohm_m2": 34.3, "resistivity_times_mean_free_path_along_worst_axis_1e-16_ohm_m2": 43.2}, "structure": {"cell": {"a": 9.352, "b": 13.191, "c": 4.646}, "sites": [["Sr", "2a", 0, 0, 0], ["Sr", "4f", 0.25, 0.25, 0.5], ["La", "2b", 0.5, 0, 0], ["Te", "4h", 0.2537, 0, 0.5], ["Te", "4i", 0, 0.2524, 0]], "relaxed_in": "r²SCAN+rVV10", "starting_structure": "a calculated one from the Alexandria database"}, "ground_state": {"method": "r²SCAN+rVV10", "program": "dft", "energy_above_hull_meV_per_atom": 33, "magnetic_order": "none"}, "notes_on_the_results": {"notes": ["The plasma frequency is 2.99 eV along c, 2.85 along a and 2.67 along b, with a root mean square of 2.84. On their own k-mesh, these sums have 0.30 states per eV and atom at the Fermi level.", "The resistivity times λ is 34.3 × 10⁻¹⁶ Ω m² along c, 35.3 along a and 43.2 along b, with a harmonic mean of 37.2."]}, "run_times": {"this_property": ["r²SCAN+rVV10 single point with band energies, 5 runs (8 atoms, 144 k-points): from 8 s (bands at 54 k-points) to 23 s (bands at 336 k-points) on 16 vCPUs (AMD EPYC), summing to 79 s.", "BoltzTraP2, band interpolation and Boltzmann transport, 3 runs (8 atoms, 3 bands): from 2 s (54 irreducible k-points) to 3 s (336 irreducible k-points) on 4 vCPUs (AMD EPYC), summing to 7 s.", "Together these used 22 vCPU-minutes."]}}